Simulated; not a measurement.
{"material": "amorphous SiO₂/largely crystalline HfO₂ with an oxide layer of W, at 3.6×10¹⁴ cations/cm²", "family": "thinner and thicker dipole layers between amorphous silica and largely crystalline hafnia", "design": {"dopant": "W", "codopant": null, "share": 50, "cations": 4}, "added_cations_1e14_per_cm2": {"W": 3.63}, "method": "Learned potentials made this structure. NEP89 quenched the two films, and PET-MAD relaxed them, and then, with every mass set to 25 u, melted the middle of the stack at 5000 K, held it at 3200 K for 4.5 ps, cooled it to 1400 K in 9 ps and then to 100 K, and relaxed it. r²SCAN at 500 eV (PAW, Γ point, dipole correction) then relaxed it for up to 12 steps, towards 0.12 eV/Å. Atoms tagged 0 stayed where the potentials put them, and those tagged 2 moved as one body. The undoped stacks' and crystalline oxides' values were calculated beforehand in the DFT code, with the same PAW files. A threshold shift is the vacuum step of a blank, which is the same stack with a layer of HfO₂, less this stack's. The blank's layer has as many cations as this one. What HSE06 adds to the blank is taken from a blank with eight. No cell was tested for whether bonds still join the silica to the hafnia.", "check_against_measurements": "At this dose the method failed its check. With La, Al and Y, mean shifts from the blank were 0.165 V off, where predicting no shift gives 0.166, though the three came out in the measured order. From the stack with no layer, which wasn't the check's zero, they were 0.05 V off. The measured values were interpolated or scaled from other doses, and the other elements and quantities are unchecked at this one. No measured shift was compared for W.", "limits": "There is no silicon channel, gate metal or fixed charge, and the layer was put at the interface by hand. The potentials have no explicit long-range electrostatics. PET-MAD's energies favour large dipoles more than r²SCAN's do, so it probably exaggerates differences between layers. The slab's free faces can set its gap. The melt's height is fixed by an assumed volume for each oxide, which the added thickness mostly repeats.", "note": "This is one small glass. Its step scatters from glass to glass by 0.6 to 1.2 V, depending on the layer, so only the mean of many is a prediction. A state's shares are as the DFT code divides it among the atoms, and another division would give other shares.", "zero_of_the_shifts": "The blank only adds HfO₂ to HfO₂, which should shift nothing, yet its vacuum step lies 0.21 ± 0.05 V from that of the stack with no layer, for an unknown cause. So the zero of these shifts is unsure by about that much, and those from the blank were mostly more negative than the measured ones. This layer's mean shift is negative from the blank and positive from the stack with no layer, so the calculation doesn't show which way it moves a threshold.", "threshold_shift_of_all_cells_V": {"mean": -0.189, "standard_error": 0.075, "cells": 126, "mean_from_the_stack_with_no_layer": 0.023}, "r2SCAN": {"vacuum_step_hafnia_less_silica_eV": -1.109, "slab_gap_eV": 3.054, "highest_filled_state_shares": {"O": 0.95, "Si": 0.0, "Hf": 0.04, "W": 0.0}, "lowest_empty_state_shares": {"O": 0.36, "Si": 0.01, "Hf": 0.02, "W": 0.61}, "threshold_shift_V": 0.596, "largest_force_left_eV_per_angstrom": 0.262, "dopants": {"W": {"effective_coordination_number": 4.88, "oxygen_bond_angstrom": 1.866, "share_of_its_oxygens_on_Si": 0.33, "share_of_its_oxygens_on_Hf": 0.57}}, "Si_O_Si_bridges": 43, "oxygens_on_one_Si": 10, "O_O_bonds": 0}, "structure_from_the_learned_potentials": {"cell_angstrom": [10.5, 10.5, 28.0], "elements": "O O O Si O O Si O O Si Si Si O O Si Si O Si O Si O Si Si Si O O Si O Si O O O Si Si O O Si O O Si O O Si O O O O O O O O O O Si O Si Si O O Si O O O O O O O O Si O O O O Hf Hf O O O O O O O O Hf Hf O O Hf O O O Hf O O O O Hf Hf O O O O Hf O Hf O O O Hf O Hf Hf O O O O O Hf Hf Hf O O O Hf Hf O O Hf O Hf O O O Hf O Hf O O O O Hf O Hf O O W W O O O O W O O O O O O O W", "tags": "0110111100111100010000100000110111010111101111010000110011100111100010102121122122212112121111111122221112222122121112211221221112222211211222111111111111111111", "positions_angstrom": [[9.99, 1.163, 5.308], [6.445, 1.702, 10.552], [5.128, 8.699, 13.209], [6.334, 0.602, 7.098], [10.079, 8.386, 9.329], [5.563, 4.435, 11.291], [6.653, 3.207, 11.227], [2.289, 9.472, 12.191], [8.33, 4.993, 7.8], [7.31, 4.896, 9.064], [10.216, 1.736, 9.174], [4.84, 8.518, 9.94], [8.624, 1.771, 9.193], [2.484, 1.406, 10.982], [10.016, 8.405, 7.688], [2.273, 7.023, 6.918], [2.165, 5.665, 6.02], [5.856, 6.048, 11.191], [5.89, 4.426, 8.384], [10.462, 2.546, 6.097], [2.137, 4.033, 8.089], [7.879, 7.685, 5.874], [1.862, 5.068, 11.614], [8.198, 4.75, 6.183], [9.816, 9.944, 7.187], [5.176, 10.099, 6.546], [4.969, 8.501, 6.768], [7.59, 0.715, 6.079], [6.948, 1.667, 13.878], [6.974, 6.226, 9.981], [8.616, 7.689, 7.312], [6.863, 0.22, 13.127], [1.224, 2.249, 11.562], [9.903, 9.582, 10.429], [2.608, 6.528, 8.443], [7.786, 3.876, 10.253], [9.007, 10.452, 5.862], [0.474, 1.228, 12.624], [3.127, 4.837, 10.55], [7.538, 0.754, 9.788], [4.481, 0.462, 12.199], [3.49, 7.952, 6.323], [2.11, 6.705, 14.323], [10.325, 9.252, 11.978], [1.596, 3.623, 12.323], [8.384, 1.818, 14.579], [8.546, 9.016, 5.111], [0.328, 2.72, 10.302], [6.987, 0.029, 8.462], [0.841, 7.789, 6.967], [8.214, 6.169, 5.34], [1.482, 3.083, 5.736], [4.684, 7.087, 10.72], [5.709, 9.901, 12.341], [6.249, 7.796, 6.03], [5.566, 3.624, 6.985], [2.182, 5.193, 9.256], [3.776, 6.798, 14.537], [0.258, 0.285, 9.708], [2.477, 4.132, 6.504], [10.492, 2.224, 7.68], [6.868, 2.862, 12.79], [6.004, 9.304, 10.83], [3.603, 9.584, 10.041], [1.963, 6.173, 12.782], [5.664, 2.043, 7.298], [4.088, 3.887, 6.357], [4.992, 8.235, 8.356], [3.19, 10.495, 11.323], [6.736, 4.058, 5.936], [0.904, 5.464, 10.3], [9.41, 3.754, 5.753], [3.543, 0.398, 20.876], [8.886, 0.6, 18.718], [2.13, 5.654, 21.36], [1.44, 5.754, 15.41], [2.458, 9.218, 19.286], [8.751, 2.156, 22.84], [8.753, 9.152, 22.841], [2.421, 5.752, 19.128], [1.015, 0.405, 21.075], [6.266, 3.906, 21.076], [0.693, 9.155, 22.887], [6.412, 1.988, 17.284], [10.047, 0.404, 22.467], [9.71, 4.517, 16.75], [8.491, 2.413, 16.977], [2.131, 9.154, 21.361], [3.187, 2.376, 16.561], [8.752, 5.656, 22.842], [10.387, 9.922, 14.854], [8.825, 3.867, 18.595], [7.561, 2.146, 19.226], [6.888, 4.063, 17.46], [10.081, 5.588, 18.944], [6.157, 5.916, 15.499], [3.524, 7.512, 18.786], [3.792, 0.956, 15.509], [8.794, 7.399, 20.883], [3.501, 9.152, 22.834], [8.795, 0.4, 20.884], [0.693, 2.155, 22.888], [0.928, 9.027, 16.527], [4.984, 0.194, 16.977], [0.984, 5.764, 17.405], [6.267, 0.407, 21.075], [3.542, 3.902, 20.877], [1.014, 3.904, 21.072], [4.794, 7.404, 22.462], [10.136, 7.685, 17.305], [7.383, 9.156, 21.368], [2.129, 2.156, 21.36], [7.43, 0.219, 17.326], [5.941, 2.155, 22.889], [2.155, 7.55, 17.257], [10.189, 2.285, 18.846], [7.315, 7.166, 17.444], [4.794, 0.404, 22.461], [10.047, 3.904, 22.466], [1.226, 1.844, 17.501], [2.433, 1.933, 19.184], [1.016, 7.404, 21.074], [6.268, 7.406, 21.077], [3.502, 3.831, 18.619], [4.794, 3.904, 22.461], [5.941, 5.654, 22.889], [4.921, 2.199, 18.658], [6.323, 8.991, 17.475], [7.55, 5.582, 19.22], [7.381, 2.156, 21.367], [3.5, 2.153, 22.831], [3.502, 5.656, 22.832], [0.694, 5.653, 22.887], [10.047, 7.404, 22.466], [2.432, 0.024, 16.986], [8.836, 7.201, 18.783], [3.544, 7.4, 20.876], [0.552, 2.314, 15.579], [7.958, 9.113, 19.136], [8.792, 3.903, 20.884], [7.382, 5.655, 21.369], [5.941, 9.157, 22.888], [3.769, 0.298, 18.759], [6.223, 8.517, 15.414], [10.482, 0.036, 17.617], [0.901, 10.062, 13.373], [5.551, 7.173, 14.372], [2.334, 0.39, 14.267], [5.027, 9.177, 19.025], [4.997, 5.691, 19.239], [5.786, 1.796, 15.08], [9.474, 3.178, 15.373], [1.653, 3.886, 17.725], [8.392, 10.158, 10.621], [4.894, 7.332, 17.31], [4.508, 4.676, 17.074], [9.474, 4.222, 14.087], [1.546, 8.24, 14.525], [6.261, 6.446, 12.762], [5.956, 5.689, 17.7]]}, "structure_after_r2SCAN": {"cell_angstrom": [10.5, 10.5, 28.0], "elements": "O O O Si O O Si O O Si Si Si O O Si Si O Si O Si O Si Si Si O O Si O Si O O O Si Si O O Si O O Si O O Si O O O O O O O O O O Si O Si Si O O Si O O O O O O O O Si O O O O Hf Hf O O O O O O O O Hf Hf O O Hf O O O Hf O O O O Hf Hf O O O O Hf O Hf O O O Hf O Hf Hf O O O O O Hf Hf Hf O O O Hf Hf O O Hf O Hf O O O Hf O Hf O O O O Hf O Hf O O W W O O O O W O O O O O O O W", "tags": "0110111100111100010000100000110111010111101111010000110011100111100010102121122122212112121111111122221112222122121112211221221112222211211222111111111111111111", "positions_angstrom": [[9.99, 1.163, 5.308], [6.417, 1.733, 10.477], [5.081, 8.91, 13.656], [6.334, 0.602, 7.098], [10.08, 8.357, 9.314], [5.604, 4.451, 11.336], [6.681, 3.215, 11.182], [2.343, 9.41, 11.953], [8.33, 4.993, 7.8], [7.31, 4.896, 9.064], [10.228, 1.732, 9.17], [4.834, 8.479, 9.938], [8.635, 1.796, 9.2], [2.585, 1.431, 10.924], [10.016, 8.405, 7.688], [2.273, 7.023, 6.918], [2.165, 5.665, 6.02], [5.827, 6.062, 11.122], [5.89, 4.426, 8.384], [10.462, 2.546, 6.097], [2.137, 4.033, 8.089], [7.879, 7.685, 5.874], [1.939, 4.959, 11.524], [8.198, 4.75, 6.183], [9.816, 9.944, 7.187], [5.176, 10.099, 6.546], [4.969, 8.501, 6.768], [7.59, 0.715, 6.079], [7.23, 1.537, 13.645], [6.948, 6.241, 9.932], [8.616, 7.689, 7.312], [7.021, 0.119, 12.903], [1.29, 2.199, 11.523], [9.887, 9.562, 10.389], [2.608, 6.528, 8.443], [7.816, 3.901, 10.239], [9.007, 10.452, 5.862], [0.548, 1.134, 12.532], [3.18, 4.715, 10.448], [7.545, 0.777, 9.768], [4.534, 0.42, 12.242], [3.49, 7.952, 6.323], [2.416, 6.533, 14.09], [10.338, 9.176, 11.904], [1.688, 3.557, 12.296], [8.713, 1.618, 14.221], [8.546, 9.016, 5.111], [0.368, 2.695, 10.294], [6.987, 0.029, 8.462], [0.841, 7.789, 6.967], [8.214, 6.169, 5.34], [1.482, 3.083, 5.736], [4.59, 7.019, 10.648], [5.713, 9.783, 12.452], [6.249, 7.796, 6.03], [5.566, 3.624, 6.985], [2.204, 5.177, 9.224], [4.055, 6.522, 14.259], [0.247, 0.27, 9.684], [2.477, 4.132, 6.504], [10.492, 2.224, 7.68], [7.044, 2.823, 12.691], [5.966, 9.085, 10.993], [3.755, 9.7, 9.94], [2.149, 6.154, 12.544], [5.664, 2.043, 7.298], [4.088, 3.887, 6.357], [4.992, 8.235, 8.356], [3.28, 10.522, 11.251], [6.736, 4.058, 5.936], [0.939, 5.395, 10.266], [9.41, 3.754, 5.753], [4.003, 0.02, 20.437], [9.334, 0.259, 18.32], [2.591, 5.277, 20.922], [1.702, 5.494, 15.064], [2.891, 8.838, 18.842], [9.212, 1.778, 22.401], [9.214, 8.774, 22.402], [2.957, 5.352, 18.692], [1.476, 0.028, 20.636], [6.727, 3.529, 20.637], [1.154, 8.778, 22.448], [6.82, 1.633, 16.911], [10.508, 0.027, 22.029], [10.031, 4.287, 16.387], [8.908, 2.119, 16.596], [2.592, 8.777, 20.922], [3.625, 1.979, 16.186], [9.213, 5.279, 22.404], [10.591, 9.633, 14.717], [9.284, 3.504, 18.221], [8.0, 1.795, 18.821], [7.253, 3.708, 17.039], [10.559, 5.218, 18.612], [6.558, 5.543, 15.107], [4.031, 7.17, 18.297], [4.184, 0.538, 15.081], [9.255, 7.022, 20.444], [3.962, 8.775, 22.395], [9.256, 0.022, 20.445], [1.153, 1.778, 22.449], [1.364, 8.682, 16.238], [5.43, -0.184, 16.566], [1.42, 5.435, 17.06], [6.728, 0.03, 20.636], [4.002, 3.524, 20.438], [1.474, 3.527, 20.634], [5.255, 7.027, 22.023], [10.602, 7.314, 16.994], [7.843, 8.778, 20.929], [2.59, 1.778, 20.921], [7.893, -0.092, 16.922], [6.401, 1.777, 22.45], [2.615, 7.168, 16.855], [10.632, 1.941, 18.442], [7.747, 6.814, 17.05], [5.255, 0.026, 22.022], [10.508, 3.526, 22.028], [1.633, 1.483, 17.043], [2.839, 1.542, 18.743], [1.477, 7.026, 20.635], [6.728, 7.029, 20.638], [3.849, 3.394, 18.157], [5.255, 3.527, 22.022], [6.402, 5.277, 22.45], [5.334, 1.828, 18.27], [6.827, 8.687, 17.083], [8.023, 5.177, 18.782], [7.842, 1.778, 20.928], [3.96, 1.775, 22.392], [3.962, 5.278, 22.393], [1.155, 5.276, 22.448], [10.507, 7.026, 22.028], [2.888, -0.358, 16.587], [9.279, 6.808, 18.387], [4.004, 7.023, 20.437], [0.913, 2.142, 15.196], [8.399, 8.747, 18.705], [9.252, 3.526, 20.445], [7.842, 5.278, 20.93], [6.402, 8.779, 22.45], [4.201, -0.082, 18.324], [7.01, 8.224, 15.035], [10.946, -0.293, 17.286], [1.016, 9.944, 13.224], [5.842, 7.025, 14.367], [2.454, 0.246, 14.076], [5.471, 8.781, 18.595], [5.605, 5.749, 18.722], [6.122, 1.618, 14.865], [9.834, 2.957, 15.031], [2.029, 3.516, 17.296], [8.375, 10.141, 10.568], [5.314, 7.145, 16.576], [4.859, 4.412, 16.746], [9.73, 4.034, 13.708], [1.863, 8.064, 14.308], [6.32, 6.642, 12.607], [6.434, 5.349, 17.181]]}, "run_times": ["melt and quench of 2 cells with the learned potential PET-MAD, 64 runs (160 atoms): 2,167 to 4,503 s each on 4 vCPUs (AMD EPYC, Intel Xeon).", "r²SCAN relaxation, 128 runs (160 atoms): 120 to 863 s each on 16 vCPUs (AMD EPYC, Intel Xeon).", "HSE06 single point, 4 runs (160 atoms): 440 to 1,287 s each on 16 vCPUs (AMD EPYC, Intel Xeon)."]}